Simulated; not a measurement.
{"formula": "HfTi2As", "space_group": "Cmcm", "property": "magnetic moments under pressure", "method": {"name": "r²SCAN, from cells of slightly less and more volume with the shape and atoms relaxed, at 0 K", "program": "dft", "known_error": "In our tests of r²SCAN on three strongly magnetic metals, the net moment's fall with pressure was within 12% of the measured one in two of them, but three times too small in YFe₂, and in 29 crystals whose d ln m/d ln V was 1 or more, another meta-GGA found no magnetic order in half, and typically differed by a factor of two in the rest."}, "notes": ["The values leave out spin–orbit coupling."], "caution": "The crystal's structure or ground state is in some doubt; see the notes after the results.", "values": {"log_moment_slope_with_log_volume": 10.3, "hydrostatic_bulk_modulus_GPa": 139}, "structure": {"cell": {"a": 3.514, "b": 9.989, "c": 7.982}, "sites": [["Hf", "4c", 0, 0.0552, 0.25], ["Ti", "8f", 0, 0.3621, 0.0401], ["As", "4c", 0, 0.7705, 0.25]], "relaxed_in": "r²SCAN", "starting_structure": "a calculated one from the Alexandria database"}, "ground_state": {"method": "r²SCAN", "program": "dft", "energy_above_hull_meV_per_atom": 0, "magnetic_order": "antiferromagnetic", "kind_of_order_is_decided_in_this_method": false}, "notes_on_the_results": {"notes": ["With 2% less and more volume (steps of 0.02 in ln V), and the shape and atoms relaxed, in the same magnetic order, the pressure changes by +2.89 and −2.66 GPa, which is a bulk modulus of 139 GPa. Each 1% of volume changes a by 0.35%, b by 0.30% and c by 0.34%.", "The integral of the spin density's size, which is 0.13 μB per atom, changes by −20.81% when squeezed and by +20.40% when stretched, so d ln m/d ln V is 10.30.", "The remaining notes are on the crystal's structure and ground state.", "The magnetic order is undecided, since the lowest states are too close to rank with confidence. Only some starts reach its moments, and DFT often gives such a metal moments that the real one lacks, so this one's may not be real."]}, "run_times": {"this_property": ["r²SCAN relaxation in a fixed cell, 6 runs (16 atoms, 320 k-points, spin-polarised): from 70 s (2 steps) to 3.7 min (5 steps) on 16 vCPUs, summing to 12 min."]}}